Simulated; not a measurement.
{"formula": "Ba2MgUO6", "space_group": "Fm-3m", "property": "surface energy and band edges", "of": {"face": "(1 0 0)", "terminations": ["Ba2O2, with MgUO4 at 2.10 Å beneath it as cut", "MgUO4, with Ba2O2 at 2.10 Å beneath it as cut"]}, "method": {"name": "r²SCAN on a slab, with HSE06 for the band edges that are marked so", "program": "dft", "known_error": "In our tests on ten faces, ionisation energies were on average 0.4 eV off in HSE06 and 0.8 in r²SCAN, and up to 1.1 and 1.7 too low (MgO), and seven faces' affinities 0.3 and 0.4 eV off on average, and up to 0.9 and 1.2; the surface energy is untested."}, "notes": ["The band edges are the crystal's own, and leave out the face's states in the gap, which either side may hold.", "The cut breaks 22.7 Ba–O (2.97 Å), 2.8 Mg–O (2.11 Å) and 2.8 U–O (2.08 Å) bonds per nm², for the two new faces together.", "The slab's two sides differ, so its energy and stress are their means, and any pair of numbers is in the order of the terminations.", "The slab is bare and stoichiometric. A learned potential (PET-OMat) chose its cut and starting positions, from which r²SCAN relaxed it, with its middle held. A reconstruction may have been missed.", "The remaining notes are on the crystal's structure and ground state.", "Where empty 5f levels set the gap, that in r²SCAN can be far narrower than a hybrid functional's, and we haven't tested it against measurement.", "With spin–orbit coupling a gap in r²SCAN is usually too narrow, so it needn't be nearer the real one than the gap without."], "structure": {"cell": {"a": 8.391}, "sites": [["Ba", "8c", 0.25, 0.25, 0.25], ["Mg", "4a", 0, 0, 0], ["U", "4b", 0.5, 0.5, 0.5], ["O", "24e", 0.2518, 0, 0]], "relaxed_in": "r²SCAN", "starting_structure": "a calculated one from the Materials Project", "slab": {"atoms": 50, "thickness_A": 21.0, "surface_cell": {"a": 5.93, "b": 5.93, "gamma": 90.0}}}, "values": {"mean_surface_energy_J_per_m2": 1.07, "ionisation_energy_eV": [4.37, 4.83], "electron_affinity_eV": [2.06, 2.51], "ionisation_energy_hse06_eV": [5.08, 5.51], "electron_affinity_hse06_eV": [1.14, 1.57], "filled_surface_states_above_valence_top_eV": 1.08, "empty_surface_states_below_conduction_bottom_eV": 0.25, "mean_tensile_surface_stress_averaged_over_directions_N_per_m": 2.3, "outer_atoms_move_out_from_slab_middle_A": [{"O": 0.02, "Ba": -0.12}, {"Mg": -0.14, "U": 0.04, "O": -0.05}]}, "ground_state": {"method": "r²SCAN", "program": "dft", "energy_above_hull_meV_per_atom": 0, "magnetic_order": "none"}, "notes_on_the_results": {"notes": ["The band edges in HSE06 rest on its gap for the crystal, of 3.94 eV. Spin–orbit coupling, which is left out, may narrow this gap, as it does those of UO₃'s forms by 0.4 to 1.0 eV (Wei et al., 2025). Without it, HSE06's gaps for four of those are 0.3 to 1.3 eV wider than the measured ones.", "The values leave out spin–orbit coupling, which takes the crystal's gap from 2.31 to 2.01 eV, and can move both band edges.", "Another cut of this face gives 1.08 J/m²."]}, "run_times": {"this_property": ["The learned potential PET-OMat, first guess at the structure, which DFT may not use (10 atoms): 8 s on 4 vCPUs (Intel Xeon).", "The learned potential PET-OMat, screening and relaxations of candidate slabs, 3 runs (at most 128 atoms): from 53 s (1 face) to 6.7 min (8 faces) on 16 vCPUs, summing to 9.6 min.", "r²SCAN single point, 6 runs (cell with vacuum): from 12 s (60 atoms, 6 k-points) to 42 s (60 atoms, 8 k-points) on 16 vCPUs, summing to 3.1 min.", "r²SCAN single point, 11 runs: from 13 s (10 atoms, 96 k-points) to 2.0 min (60 atoms, 12 k-points, cell with vacuum) on 4 vCPUs, summing to 7.3 min.", "r²SCAN relaxation in a fixed cell, 6 runs (cell with vacuum): from 10 s (30 atoms, 9 k-points, 6 steps) to 47 s (60 atoms, 6 k-points, 6 steps) on 16 vCPUs, summing to 2.8 min.", "r²SCAN relaxation in a fixed cell, 2 runs (6 k-points, cell with vacuum): 93 s (40 atoms, 7 steps) and 1.7 min (60 atoms, 5 steps) on 4 vCPUs (Intel Xeon 6975P-C).", "r²SCAN single point with band energies, 3 runs (cell with vacuum): from 24 s (50 atoms, 16 k-points, bands at 28 k-points) to 2.1 min (100 atoms, 8 k-points, bands at 18 k-points) on 16 vCPUs, summing to 3.5 min.", "r²SCAN single point with band energies (10 atoms, 4×4×4 k-mesh, bands at 1 k-point): 4 s on 4 vCPUs (AMD EPYC 9R45).", "r²SCAN single point with band energies (60 atoms, 12 k-points, bands at 22 k-points, cell with vacuum): 5 s on one H100 GPU.", "HSE06 single point with band energies (10 atoms, 4×4×4 k-mesh, bands at 2 k-points): 25 s on 16 vCPUs (AMD EPYC).", "HSE06 single point, 4 runs (cell with vacuum): from 1.9 min (30 atoms, 9 k-points) to 37 min (60 atoms, 6 k-points) on 16 vCPUs, summing to 51 min.", "Together these used 19 vCPU-hours and 5 s of an H100.", "These runs were for 4 cuts of its faces together."]}}